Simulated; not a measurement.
{"material": "amorphous Hf₅₂Ti₄₈ oxide", "nominal_atomic_percent": {"Hf": 17.33, "O": 66.67, "Ti": 16.0}, "how_its_cells_were_made": "The learned potential PET-MAD-S 1.6 cooled 6 melts of about 100 atoms (starting temperature 3800 to 4100 K) at 85 to 91 K/ps, with its pressure corrected to DFT's, to 45% of their starting temperature, and then to 300 K in a few ps. VASP, in r²SCAN+rVV10 without spin, then relaxed each glass's atoms and volume at 0 K. Springs kept the hot anions from pairing. So fast a quench leaves more disorder than a real glass has, and the composition may really crystallise or unmix.", "cell": "Number 2 of 6. One cell's values scatter about the glass's.", "atoms_in_the_cell": {"Hf": 17, "O": 66, "Ti": 16}, "structure": {"method": "A learned potential's quench, last relaxed in r²SCAN+rVV10 by our DFT code.", "cubic_cell_side_angstrom": 10.39, "positions_angstrom": {"Hf": [[0.79, 6.16, 10.37], [6.02, 3.69, 9.4], [4.37, 0.1, 4.86], [6.06, 8.46, 7.34], [6.81, 1.18, 2.71], [9.09, 3.19, 4.5], [3.27, 7.44, 3.98], [5.67, 5.15, 6.16], [8.4, 8.42, 1.65], [3.81, 6.01, 0.48], [4.18, 3.91, 3.6], [8.92, 3.58, 0.81], [2.98, 7.75, 7.72], [1.64, 3.04, 9.03], [3.11, 0.75, 1.61], [7.82, 0.68, 9.76], [4.13, 0.84, 8.89]], "O": [[5.7, 1.7, 9.77], [6.1, 4.83, 4.19], [9.44, 7.81, 5.24], [6.2, 1.26, 4.84], [4.86, 0.32, 2.79], [9.74, 10.01, 6.41], [0.09, 4.89, 1.64], [6.78, 0.17, 7.92], [1.37, 9.09, 7.69], [4.73, 5.26, 2.13], [1.61, 6.88, 6.39], [2.15, 6.76, 1.68], [5.98, 9.21, 5.52], [8.09, 2.8, 9.23], [2.63, 1.51, 10.12], [9.71, 0.67, 8.76], [7.55, 6.76, 3.0], [2.23, 4.47, 0.32], [2.12, 4.73, 3.26], [4.81, 6.8, 7.26], [6.26, 3.22, 7.34], [1.95, 3.94, 6.06], [6.72, 9.88, 0.94], [5.09, 8.02, 3.23], [5.07, 7.55, 0.52], [10.14, 7.47, 9.19], [1.25, 9.24, 0.24], [0.11, 2.74, 2.92], [4.16, 10.05, 0.25], [6.98, 4.39, 0.67], [4.63, 4.99, 9.46], [3.12, 2.69, 2.2], [6.93, 6.86, 5.75], [10.11, 5.19, 4.6], [7.73, 7.98, 8.15], [9.45, 5.74, 7.2], [1.22, 7.55, 3.85], [3.36, 8.77, 5.45], [7.36, 9.38, 3.25], [7.91, 4.4, 5.77], [4.52, 1.0, 6.75], [8.06, 1.71, 1.13], [2.57, 7.05, 9.51], [8.27, 4.02, 2.79], [4.06, 5.89, 4.87], [8.96, 9.47, 10.38], [5.76, 2.87, 2.69], [7.18, 5.2, 8.31], [1.11, 10.01, 4.59], [2.96, 9.13, 2.48], [3.13, 1.64, 4.66], [9.45, 5.06, 9.78], [10.19, 7.33, 1.6], [8.55, 1.38, 3.75], [4.32, 9.22, 8.18], [1.46, 5.07, 8.48], [9.84, 9.53, 2.67], [1.65, 1.54, 7.44], [8.38, 2.1, 6.52], [0.18, 1.96, 5.19], [4.47, 3.58, 5.63], [0.37, 2.74, 0.25], [3.59, 2.84, 8.22], [10.26, 3.3, 7.67], [1.24, 0.64, 2.14], [7.73, 7.04, 0.33]], "Ti": [[1.43, 3.37, 1.77], [6.54, 1.51, 6.61], [5.12, 9.04, 1.42], [0.93, 5.2, 6.79], [0.13, 9.32, 9.24], [0.75, 5.9, 3.07], [8.75, 6.23, 5.59], [10.22, 1.3, 6.95], [8.34, 6.59, 9.15], [6.66, 8.03, 4.16], [3.08, 2.5, 6.33], [1.11, 8.79, 2.07], [8.46, 3.85, 7.64], [0.05, 0.79, 3.56], [6.71, 5.03, 2.5], [0.57, 8.8, 5.8]]}}, "density": {"method": "The volume that VASP's r²SCAN+rVV10 gave after the learned potential's quench.", "known_error": "It was 4% from the measured density (root mean square) in 45 oxide glasses and dense films.", "g_per_cm3": 7.19}, "thermal_conductivity": {"method": "Calculated by the harmonic theory of Allen and Feldman, in r²SCAN+rVV10 without spin, by our plane-wave PAW DFT code. That relaxed the cell's atoms again at its volume, to 0.003 eV/Å, and found its force constants by perturbation theory, at 500 eV and Γ. They were interpolated to 4×4×4 wavevectors, with the long-ranged forces of the Born charges. A mode's diffusivity sums its couplings to the others by the heat flux, and we gave that sum's delta function a Gaussian's standard deviation of 1.2 meV, which is four spacings of the lower half of the modes. The modes have Bose–Einstein statistics, and the structure is frozen at every temperature. Anharmonicity, the long free paths of sound waves, any electrons' heat and a film's interfaces are left out.", "known_error": "It usually reads low, and it failed its check on films. For about 55 bulk oxide glasses at room temperature, it gave a median 0.8 of the measured value, and 0.65 to 1.1 for eight in ten. About a quarter of those were measured as diffusivities, which we multiplied by our own heat capacities. For 19 oxide and nitride films the median was 0.8 too, but that range was 0.5 to 1.6, and it predicted the changes between one laboratory's films no better than assuming none. In–Zn and In–Ga–Zn oxides read 0.45 to 0.75, and no oxide of Hf or Zr could be checked. Other temperatures are nearly unchecked, and the cold values can be much lower still, as Si₃N₄'s was at 100 K.", "cautions": ["Some of these results are doubtful; see the notes after them."], "at_300_k_w_per_m_k": 0.954, "along_x_y_and_z_at_300_k_w_per_m_k": [0.914, 1.03, 0.915], "by_temperature_w_per_m_k": {"100 K": 0.424, "150 K": 0.614, "200 K": 0.763, "250 K": 0.874, "300 K": 0.954, "400 K": 1.06, "500 K": 1.11, "600 K": 1.15}, "notes_on_the_results": {"cautions": ["In this cell, some interpolated modes away from Γ are imaginary, and are left out."]}}, "dielectric_response": {"method": "Perturbation theory in r²SCAN+rVV10 by our DFT code, on a shifted 2×2×2 mesh, with the ions' part from the harmonic modes at Γ. One soft mode can dominate that part in a cell.", "known_error": "These weren't themselves checked against measurements. In 356 oxide cells both constants were a median 2% above those of a method in VASP, whose static constant erred by about 25% against measured oxides. That one was 1.6 to 1.8 times too high for five of nine films with much La or Zr, and only 0.4 to 0.6 of the four highest measured constants, those of Nb₂O₅, SrTa₂O₆, LaLuO₃ and a bismuth borate.", "electronic_dielectric_constant": 5.18, "static_dielectric_constant": 31.9, "mean_born_charges_e": {"Hf": 5.31, "O": -2.59, "Ti": 5.06}}, "run_times": ["r²SCAN+rVV10 relaxation, perturbation theory with a field and Allen–Feldman sums in our DFT code (99 atoms): 716 s on 16 vCPUs (AMD EPYC)."]}